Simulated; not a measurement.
{"formula": "RbPb2IO6", "space_group": "P2_1/c", "property": "relaxed structure and formation energy", "method": {"name": "r²SCAN", "program": "dft", "known_error": "On oxides and halides in our tests, it missed measured formation enthalpies by 0.07 eV per atom and volumes by 1% on average. Its competing phases and elements may have used any of our builds. Put on one zero, their energies agreed within 0.13 meV per atom in nine of ten, but about one magnetic run in fifty ended in another state."}, "notes": ["A learned potential took the relaxation's first steps, and DFT finished it. No distortion of lower symmetry was looked for, except any that an order of spins or orbitals brings, so the crystal may be unstable against one.", "The values with spin–orbit coupling rest on a further run, with no atom moved. All the others leave it out. In our tests on four compounds of Pb, formation energies lay 0.12 eV per atom below measured enthalpies on average without the coupling, and 0.03 below with it.", "The hull is built from a list of measured and predicted phases of these elements, in the same method. Most of those were relaxed by a learned potential and then loosely by DFT, which in a few left the potential's cell as it was.", "Without spin–orbit coupling, which lowers free atoms of Tl, Pb, Bi and Po, the cohesive energy is too high.", "A label such as O1 counts that element's sites, in the structure's order.", "The formation energy is relative to bcc Rb, fcc Pb, solid I₂ and O₂ molecules.", "Our list of phases has no other structure of this formula, so none was compared.", "The gap in r²SCAN is typically 20 to 30% too narrow, by our tests.", "With spin–orbit coupling a gap in r²SCAN is usually too narrow, so it needn't be nearer the real one than the gap without."], "structure": {"cell": {"a": 5.67, "b": 6.925, "c": 10.217, "beta": 123.16}, "sites": [["Rb", "2a", 0, 0, 0], ["Pb", "4e", 0.2202, 0.0361, 0.727], ["I", "2d", 0.5, 0, 0.5], ["O", "4e", 0.2053, 0.1374, 0.4986], ["O", "4e", 0.2355, 0.6949, 0.8818], ["O", "4e", 0.4128, 0.1222, 0.3134]], "relaxed_in": "r²SCAN", "before_relaxation": {"source": "a calculated one from the Alexandria database", "space_group": "P2_1/c", "cell": {"a": 5.779, "b": 6.921, "c": 10.434, "beta": 122.98}, "sites": [["Rb", "2a", 0, 0, 0], ["Pb", "4e", 0.2174, 0.0262, 0.7228], ["I", "2d", 0.5, 0, 0.5], ["O", "4e", 0.2047, 0.1395, 0.4961], ["O", "4e", 0.2365, 0.6946, 0.8769], ["O", "4e", 0.4264, 0.1288, 0.3186]]}}, "values": {"formation_energy_eV_per_atom": -1.046, "energy_above_hull_meV_per_atom": 10, "cohesive_energy_eV_per_atom": 3.51, "band_gap_eV": 2.97, "gap_is_direct": false, "least_direct_gap_eV": 3.18, "density_g_per_cm3": 7.15, "volume_Å3_per_atom": 16.79, "magnetic_order": "none", "formation_energy_with_spin_orbit_eV_per_atom": -0.975, "band_gap_with_spin_orbit_eV": 2.87, "least_direct_gap_with_spin_orbit_eV": 3.05, "dimensions_of_bonding": 3, "is_polar": false, "nearest_neighbours_Å": {"I–O": 1.88, "Pb–O": 2.39, "Rb–O": 2.77}, "neighbours": {"Rb": "6 O (2 at 2.77, 2 at 2.87 and 2 at 3.08 Å) [2 more O at 3.62 Å]", "Pb": "6 O at 2.39 to 2.82 Å", "I": "6 O (2 at 1.88, 2 at 1.89 and 2 at 1.92 Å) [IO₆ octahedron]", "O1": "1 I at 1.92 Å, 2 Pb at 2.39 and 2.55 Å and 1 Rb at 2.77 Å", "O2": "1 I at 1.88 Å, 2 Pb at 2.44 and 2.82 Å and 1 Rb at 3.08 Å", "O3": "1 I at 1.89 Å, 2 Pb at 2.55 and 2.58 Å and 1 Rb at 2.87 Å"}, "shortest_distances_of_other_pairs_Å": {"Rb–Pb": 3.63, "Pb–Pb": 3.92}, "lowest_mixture_of_other_formulas": [{"formula": "RbIO3", "space_group": "R3m", "share_of_atoms": 0.5, "formation_energy_eV_per_atom": -1.006, "structure_is_from": "the Materials Project"}, {"formula": "Pb3O4", "space_group": "P4_2/mbc", "share_of_atoms": 0.35, "formation_energy_eV_per_atom": -1.166, "structure_is_from": "the Materials Project"}, {"formula": "PbO2", "space_group": "P4_2/mnm", "share_of_atoms": 0.15, "formation_energy_eV_per_atom": -0.964, "structure_is_from": "the Materials Project"}], "energy_above_that_mixture_meV_per_atom": 10}, "notes_on_the_results": {"notes": ["Through its 6 O, Pb shares edges with 1 Pb and 2 I, and corners with 4 Pb (Pb–O–Pb 115 to 125°) and 2 I. Through its 6 O, I shares edges with 4 Pb, and corners with 4 Pb. That count leaves out Rb.", "No moments survive from a start with parallel spins.", "The band gap is indirect, from Γ to the zone-boundary point k = (0.5, 0.5, −0.5). The least direct gap lies at a point near k = (0.08, 0.38, −0.08). Here k is in the reciprocal axes of the conventional cell."]}, "run_times": {"relaxation_and_ground_state": ["The learned potential PET-MAD, first guess at the structure, which DFT may not use (20 atoms): 13 s on 4 vCPUs (AMD EPYC).", "r²SCAN single point, 2 runs (20 atoms): 15 s (24 k-points) and 44 s (36 k-points, spin-polarised) on 4 vCPUs (Intel Xeon).", "r²SCAN single point (20 atoms, 120 k-points): 23 s on 16 vCPUs (Intel Xeon).", "r²SCAN relaxation (20 atoms, 36 k-points, 7 steps): 17 s on 16 vCPUs (Intel Xeon).", "r²SCAN single point with band energies, 3 runs (20 atoms, 36 k-points): from 12 s (bands at 44 k-points) to 16 s (bands at 75 k-points) on 16 vCPUs (Intel Xeon), summing to 40 s.", "r²SCAN+SOC single point with band energies, 2 runs (20 atoms, 24 k-points): 20 s (bands at 13 k-points) and 34 s (with a search for the band edges over many further k-points) on 16 vCPUs (Intel Xeon).", "Together these used 41 vCPU-minutes."]}}